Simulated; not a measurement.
{"formula": "Sr2PtGeN", "space_group": "P2_1/m", "property": "Bader charges", "method": {"name": "r²SCAN, with Bader's analysis of the density", "program": "our DFT code", "known_error": "In our tests on over 100 crystals, our DFT code's and VASP's mean charges of an element differed by 0.01 e in the median, and by about 0.3 e at most, in perchlorates, where our DFT code's match a calculation with all the electrons."}, "notes": ["A Bader charge is not an oxidation state: in a salt it's usually smaller, and in an alloy it also counts how the atoms share the space.", "Our own script averages the atoms' charges, and gives any maximum of the density on a bond between two like atoms of a non-metal or metalloid to those atoms.", "Electrons between the atoms, as in an electride, count as an atom's unless the density has a maximum there.", "The values leave out spin–orbit coupling."], "values": {"mean_charges_e": {"Sr": 1.43, "Pt": -1.58, "Ge": 0.47, "N": -1.76}, "mean_basin_volumes_Å3": {"Sr": 19.7, "Pt": 37.8, "Ge": 18.9, "N": 19.4}}, "structure": {"cell": {"a": 6.662, "b": 4.129, "c": 9.027, "beta": 111.56}, "sites": [["Sr", "2e", 0.1775, 0.25, 0.373], ["Sr", "2e", 0.2164, 0.25, 0.9716], ["Pt", "2e", 0.6691, 0.25, 0.2913], ["Ge", "2e", 0.5157, 0.25, 0.7288], ["N", "2e", 0.8113, 0.25, 0.8341]], "relaxed_in": "r²SCAN", "starting_structure": "a calculated one from the Alexandria database"}, "ground_state": {"method": "r²SCAN", "program": "our DFT code", "energy_above_hull_meV_per_atom": 86, "magnetic_order": "none"}, "run_times": {"this_property": ["Our DFT code, r²SCAN single point with Bader charges (10 atoms, 378 k-points): 13 s on 16 vCPUs (AMD EPYC)."]}}